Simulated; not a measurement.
{"formula": "SrIrAl4Si2", "space_group": "P4/mmm", "property": "Mössbauer parameters", "of": {"nucleus": "193Ir"}, "method": {"name": "r²SCAN", "program": "dft", "known_error": "These runs use's own PAW data, which differ from the ground state's."}, "notes": ["Spin–orbit coupling is left out, which can move the gradients at and beside Ir. In our tests it moved some heavy elements' by next to nothing, and Bi's in Bi₂Se₃ by over half."], "structure": {"cell": {"a": 4.215, "c": 8.328}, "sites": [["Sr", "1a", 0, 0, 0], ["Ir", "1b", 0, 0, 0.5], ["Al", "4i", 0, 0.5, 0.3342], ["Si", "2h", 0.5, 0.5, 0.1439]], "relaxed_in": "r²SCAN", "starting_structure": "a calculated one, made by putting other elements into a structure from the Materials Project or the Crystallography Open Database and relaxing it with the learned potential PET-OMat"}, "values": {"sites": {"Ir": {"isomer_shift_mm_per_s": 1.12, "quadrupole_splitting_mm_per_s": -1.17, "Vzz_1e21_V_per_m2": -7.56, "asymmetry": 0, "Vzz_axis": "along c"}}}, "ground_state": {"method": "r²SCAN", "program": "dft", "energy_above_hull_meV_per_atom": 0, "magnetic_order": "none"}, "notes_on_the_results": {"notes": ["The parameters are for atoms at rest. Velocities are for the γ ray of 73 keV. The splitting has the sign of eQVzz, for the ground level's tabulated quadrupole moment Q of +751 mb (Stone, IAEA, INDC(NDS)-0833, 2021).", "By Löwdin's projections in the DFT code, Ir's d orbitals hold 8.28 electrons, and dxy + dx²−y² − (dxz + dyz)/2 − dz² is 0.00, with z along the axis of Vzz. These counts move charge from anions to cations, so they compare only between sites with like neighbours, and to about 0.03 electron. A positive imbalance makes Vzz more positive, but uneven p orbitals, which aren't counted, often outweigh it.", "The isomer shift is against Ir metal, from the density at the nucleus by a straight line that is fitted to the measured shifts of 7 sites. So few sites make the known error itself unsure, and five of them are complex ions, which we calculated in salts of our own choice."]}, "run_times": {"this_property": ["r²SCAN single point with electric field gradients (8 atoms, 2,700 k-points): 59 s on 4 vCPUs (Intel Xeon).", "r²SCAN single point with electric field gradients on a coarser k-mesh as a check (8 atoms, 1,210 k-points): 19 s on 4 vCPUs (Intel Xeon).", "r²SCAN single point (8 atoms, 576 k-points): 12 s on 4 vCPUs (AMD EPYC).", "Together these used 6.0 vCPU-minutes."]}}